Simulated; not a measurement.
{"formula": "SrIrP", "space_group": "P2_13", "property": "phonon spectrum", "method": {"name": "harmonic phonons by finite displacements in r²SCAN", "program": "The DFT code for the forces and phonopy 4.13 for the interpolation, with our own scripts for the force constants and sums", "known_error": "In our tests on crystals that r²SCAN makes metals without moments, the entropy at 298 K was typically 2% from the measured one and at worst 13% too low (13 crystals), the highest optical frequency at Γ, without any longitudinal shift, typically 4% and at worst 14% (14), and the zone's boundary wasn't tested."}, "notes": ["The force constants are from frozen waves at 4 distinct wavevectors, on a superlattice that is at least 12 Å across.", "The electrons are smeared by 0.15 eV, which weakens any anomaly that comes from the Fermi surface.", "The sums over the modes are given whether or not the crystal survives to each temperature, and leave out anharmonicity, thermal expansion and the electrons' part.", "The k-points can move a metal's low modes far: in our tests a denser mesh raised one by half in one metal, and made a large imaginary one real in another.", "An instability that the Fermi surface causes between the calculated wavevectors could be missed, as could a weak one to a uniform strain.", "The Debye temperature is that of a Debye spectrum with the same mean frequency, and can lie far from the usual one, which rests on the sound waves.", "The dispersion's lines are in the reciprocal axes of the conventional cell, and run from Γ up to the wave that doubles the primitive cell. A point with * is interpolated, which is least sure for the lowest branches, and can make a real mode imaginary.", "The values leave out spin–orbit coupling."], "values": {"has_imaginary_modes": false, "highest_frequency_cm-1": 417, "optical_frequencies_at_gamma_cm-1": [75, 75, 95, 100, 100, 100, 104, 117, 117, 119, 119, 119, 128, 128, 128, 134, 134, 134, 146, 146, 146, 223, 238, 238, 238, 376, 376, 383, 383, 383, 413, 413, 413], "frequencies_at_zone_boundary_cm-1": {"X": [55, 55, 59, 59, 88, 88, 97, 97, 106, 106, 108, 108, 112, 112, 120, 120, 123, 123, 136, 136, 142, 142, 153, 153, 236, 236, 257, 257, 377, 377, 380, 380, 394, 394, 417, 417], "M": [58, 58, 63, 63, 75, 75, 97, 97, 103, 103, 110, 110, 118, 118, 123, 123, 131, 131, 134, 134, 142, 142, 149, 149, 238, 238, 266, 266, 376, 376, 380, 380, 395, 395, 415, 415], "R": [67, 67, 67, 67, 90, 90, 90, 90, 102, 102, 102, 102, 106, 106, 106, 106, 138, 138, 138, 138, 150, 150, 150, 150, 252, 252, 252, 252, 374, 374, 374, 374, 402, 402, 402, 402]}, "dispersion_cm-1": {"(ζ, 0, 0)": {"ζ = 0": [0, 0, 0, 75, 75, 95, 100, 100, 100, 104, 117, 117, 119, 119, 119, 128, 128, 128, 134, 134, 134, 146, 146, 146, 223, 238, 238, 238, 376, 376, 383, 383, 383, 413, 413, 413], "ζ = 1/4*": [30, 32, 52, 71, 74, 91, 94, 102, 103, 108, 109, 113, 114, 114, 122, 125, 126, 129, 132, 137, 139, 142, 149, 150, 229, 235, 247, 251, 375, 377, 382, 383, 386, 404, 415, 416], "ζ = 1/2": [55, 55, 59, 59, 88, 88, 97, 97, 106, 106, 108, 108, 112, 112, 120, 120, 123, 123, 136, 136, 142, 142, 153, 153, 236, 236, 257, 257, 377, 377, 380, 380, 394, 394, 417, 417]}, "(ζ, ζ, 0)": {"ζ = 0": [0, 0, 0, 75, 75, 95, 100, 100, 100, 104, 117, 117, 119, 119, 119, 128, 128, 128, 134, 134, 134, 146, 146, 146, 223, 238, 238, 238, 376, 376, 383, 383, 383, 413, 413, 413], "ζ = 1/4*": [33, 42, 69, 71, 75, 88, 91, 102, 102, 106, 108, 110, 114, 116, 119, 124, 127, 132, 133, 138, 139, 142, 148, 151, 233, 236, 254, 257, 375, 377, 380, 382, 389, 402, 414, 416], "ζ = 1/2": [58, 58, 63, 63, 75, 75, 97, 97, 103, 103, 110, 110, 118, 118, 123, 123, 131, 131, 134, 134, 142, 142, 149, 149, 238, 238, 266, 266, 376, 376, 380, 380, 395, 395, 415, 415]}, "(ζ, ζ, ζ)": {"ζ = 0": [0, 0, 0, 75, 75, 95, 100, 100, 100, 104, 117, 117, 119, 119, 119, 128, 128, 128, 134, 134, 134, 146, 146, 146, 223, 238, 238, 238, 376, 376, 383, 383, 383, 413, 413, 413], "ζ = 1/4*": [42, 45, 66, 72, 82, 86, 95, 97, 104, 105, 107, 108, 111, 116, 117, 121, 125, 131, 136, 140, 140, 145, 149, 151, 236, 237, 258, 260, 376, 376, 379, 381, 391, 401, 413, 415], "ζ = 1/2": [67, 67, 67, 67, 90, 90, 90, 90, 102, 102, 102, 102, 106, 106, 106, 106, 138, 138, 138, 138, 150, 150, 150, 150, 252, 252, 252, 252, 374, 374, 374, 374, 402, 402, 402, 402]}}, "density_of_states": {"bin_width_cm-1": 25, "percent_of_modes": [0, 2, 9, 10, 24, 18, 3, 0, 0, 6, 5, 0, 0, 0, 1, 15, 6]}, "mean_frequency_cm-1": 186, "mean_frequency_by_element_cm-1": {"Sr": 117, "Ir": 118, "P": 324}, "debye_temperature_of_the_mean_frequency_K": 358, "widest_gap_cm-1": 108, "branch_groups": [{"branches": 24, "range_cm-1": [0, 153], "kinetic_energy_percent": {"Sr": 49, "Ir": 47}}, {"branches": 4, "range_cm-1": [223, 266], "kinetic_energy_percent": {"P": 91}}, {"branches": 8, "range_cm-1": [374, 417], "kinetic_energy_percent": {"P": 92}}], "zero_point_energy_meV_per_atom": 34.7, "vibrational_free_energy_meV_per_atom": {"50 K": 34, "100 K": 30, "200 K": 10, "298 K": -20, "600 K": -154, "1000 K": -391}, "vibrational_entropy_J_per_K_mol_atoms": {"50 K": 4.2, "100 K": 12.3, "200 K": 25.0, "298 K": 33.7, "600 K": 50.4, "1000 K": 62.9}, "isochoric_heat_capacity_J_per_K_mol_atoms": {"50 K": 8.2, "100 K": 15.2, "200 K": 20.9, "298 K": 22.8, "600 K": 24.4, "1000 K": 24.7}, "isochoric_specific_heat_at_298_K_J_per_g_K": 0.221, "mean_on_site_force_constant_N_per_m": {"Sr": 75, "Ir": 216, "P": 208}, "rms_displacement_along_one_axis_at_298_K_Å": {"Sr": 0.092, "Ir": 0.078, "P": 0.085}, "rms_displacement_along_one_axis_at_0_K_Å": {"Sr": 0.042, "Ir": 0.031, "P": 0.046}}, "structure": {"cell": {"a": 6.341}, "sites": [["Sr", "4a", 0.1211, 0.1211, 0.1211], ["Ir", "4a", 0.4082, 0.4082, 0.4082], ["P", "4a", 0.84, 0.84, 0.84]], "relaxed_in": "r²SCAN", "starting_structure": "a calculated one from the Materials Project"}, "ground_state": {"method": "r²SCAN", "program": "dft", "energy_above_hull_meV_per_atom": 0, "magnetic_order": "none"}, "notes_on_the_results": {"notes": ["The zone's boundary is listed only where a wave doubles the cell. The softest mode there has 69% of its kinetic energy on Ir, 20% on Sr and 10% on P, and moves the atoms mostly across the wavevector."]}, "run_times": {"this_property": ["r²SCAN single point (12 atoms, 432 k-points): 30 s on 4 vCPUs (AMD EPYC).", "r²SCAN single point, 27 runs: from 31 s (12 atoms, 432 k-points) to 2.1 min (24 atoms, 216 k-points) on 16 vCPUs, summing to 32 min.", "phonopy, phonon spectrum and thermal properties from given force constants (12 atoms): 2 s on 4 vCPUs (AMD EPYC).", "phonopy, phonon density of states from given force constants (12 atoms): 2 s on 4 vCPUs (AMD EPYC).", "phonopy, phonon dispersion from given force constants (12 atoms): 2 s on 4 vCPUs (AMD EPYC).", "Together these used 8.6 vCPU-hours."]}}